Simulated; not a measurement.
{"formula": "Pb2Nb2O3(SeO3)4", "space_group": "C2/c", "property": "band gap", "method": {"name": "HSE06, without phonons or spin–orbit coupling, but for the values that name the coupling", "program": "dft", "known_error": "In our tests on 25 oxides of early transition metals to which it gave 2 to 4 eV, HSE06 missed the measured gap, mostly an edge of absorption, by 0.4 eV on average, and was usually too wide."}, "notes": ["HSE06's band edges were sought on its k-mesh, at points where the ground state's bands lie at or near their edges, and where its own levels pointed to a narrower gap. So a place that symmetry doesn't fix is usually taken from those bands, and is only rough.", "The change that spin–orbit coupling makes to the gap is from HSE06 made self-consistent with it.", "Coordinates of k are in the reciprocal axes of the conventional cell."], "structure": {"cell": {"a": 26.686, "b": 7.062, "c": 7.706, "beta": 94.37}, "sites": [["Pb", "8f", 0.2033, 0.1111, 0.3125], ["Nb", "8f", 0.071, 0.492, 0.2385], ["Se", "8f", 0.0797, 0.0754, 0.5147], ["Se", "8f", 0.1888, 0.3911, 0.9384], ["O", "4e", 0, 0.4974, 0.25], ["O", "8f", 0.0747, 0.2286, 0.6891], ["O", "8f", 0.0754, 0.2236, 0.3363], ["O", "8f", 0.0753, 0.4259, 0.0149], ["O", "8f", 0.1407, 0.0221, 0.5307], ["O", "8f", 0.1485, 0.4957, 0.2866], ["O", "8f", 0.217, 0.2343, 0.813], ["O", "8f", 0.2339, 0.4373, 0.4515]], "relaxed_in": "r²SCAN", "starting_structure": "a measured one from the Crystallography Open Database"}, "values": {"band_gap_eV": 3.86, "gap_type": "indirect, but nearly direct", "valence_top_at": "near k = (0.47, 0.42, −0.15)", "conduction_bottom_at": "near k = (0, 0.25, 0)", "least_direct_gap_eV": 3.88, "least_direct_gap_at": "near k = (0.13, 0.37, −0.08)", "band_gap_with_spin_orbit_eV": 3.82, "least_direct_gap_with_spin_orbit_eV": 3.85}, "measured": ["Measured on Pb2Nb2Se4O15 (monoclinic): band gap 3.15 eV."], "ground_state": {"method": "r²SCAN", "program": "dft", "energy_above_hull_meV_per_atom": 0, "band_gap_eV": 3.05, "band_gap_with_spin_orbit_eV": 3.02, "magnetic_order": "none"}, "notes_on_the_results": {"notes": ["At their nearest, the two edges' k-points lie 0.22 Å⁻¹ apart."]}, "run_times": {"this_property": ["HSE06 single point with band energies (46 atoms, 9 k-points, bands at 9 k-points): 93 s on 32 vCPUs (AMD EPYC).", "HSE06 single point with band energies (46 atoms, 9 k-points, bands at 3 k-points): 37 s on 32 vCPUs (AMD EPYC).", "HSE06+SOC single point with band energies (46 atoms, 9 k-points, bands at 3 k-points): 3.8 min on 32 vCPUs (AMD EPYC).", "Together these used 3.2 vCPU-hours."]}}